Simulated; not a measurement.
{"formula": "BiSbO4", "space_group": "C2/c", "property": "relaxed structure and ground state", "method": {"name": "rVV10", "program": "VASP 6.6.1", "in_general": "The crystal is relaxed with density functional theory in VASP, a plane-wave PAW code, using rVV10, a nonlocal van der Waals functional, with spin. DFT starts from a learned potential's guess (PET-MAD or PET-OMat) where that lies near the starting structure, and from the starting structure too where the guess goes far. A few collinear magnetic orders are tried wherever a moment survives, and the relaxation keeps the starting symmetry unless such an order lowers it. All this is at 0 K, for perfectly ordered crystals, without zero-point energy, spin–orbit coupling or a Hubbard U. VASP gives the energies, forces and stresses, and our own optimiser moves the atoms and the cell, with the stress corrected for the finite cutoff.", "caveats": ["Spin–orbit coupling, which is left out, may narrow this gap. In our tests on 266 insulators with bismuth, pooled over methods from PBE and r²SCAN to hybrids and G₀W₀, it took 0.45 eV off the gap in the median, and up to 1.7."]}, "values": {"volume_Å3_per_atom": 13.66, "density_g_per_cm3": 7.99, "formation_energy_eV_per_atom": -1.485, "band_gap_eV": 2.36, "least_direct_gap_eV": 2.41, "magnetic_order": "none"}, "structure": {"cell": {"a": 12.177, "b": 5.028, "c": 5.579, "beta": 106.24}, "sites": [["Bi", "4e", 0, 0.2442, 0.25], ["Sb", "4c", 0.25, 0.25, 0], ["O", "8f", 0.0955, 0.0938, 0.9633], ["O", "8f", 0.1835, 0.4511, 0.6707]], "relaxed_in": "rVV10", "starting_structure": "a measured one from the Crystallography Open Database", "before_relaxation": {"space_group": "C2/c", "cell": {"a": 12.029, "b": 4.878, "c": 5.452, "beta": 105.29}, "sites": [["Bi", "4e", 0, 0.2375, 0.25], ["Sb", "4c", 0.25, 0.25, 0], ["O", "8f", 0.095, 0.091, 0.966], ["O", "8f", 0.188, 0.458, 0.678]]}}, "measured": ["Measured at 293 K: a = 12.029 Å, b = 4.878 Å, c = 5.452 Å and β = 105.29° (Acta Chemica Scandinavica, 1995; COD 1558107). The relaxed volume is 6.3% larger. In the measured cell, the relaxed fractional coordinates put every atom within 0.07 Å of its measured place."], "notes_on_the_results": {"notes": ["Relaxed BiSbO₄: space group C2/c, 12 atoms in the primitive cell, 13.66 Å³ per atom, 7.99 g/cm³", "Neighbours: Bi has 8 O (4 at 2.21 to 2.35 and 4 at 2.84 to 2.94 Å). Sb has 6 O (2 at 2.00, 2 at 2.05 and 2 at 2.06 Å) [SbO₆ octahedron, angles 82 to 98°]. O1 has 1 Sb at 2.00 Å and 2 Bi at 2.21 and 2.35 Å. O2 has 2 Sb at 2.05 and 2.06 Å (132° apart) and 2 Bi at 2.84 and 2.94 Å. The shortest Bi–Sb distance is 3.69 Å, Bi–Bi 3.72 Å and Sb–Sb 3.76 Å.", "Formation energy: −1.485 eV per atom, from rhombohedral Bi (space group R-3m), rhombohedral Sb (space group R-3m) and O₂ molecules.", "Magnetism: no moments survive from a start with parallel spins.", "Band gap (rVV10): 2.36 eV, indirect, from Γ to the zone-boundary point k = (1, 0, 0). The least direct gap is 2.41 eV, at a point near k = (0.58, 0, 0.04). Spin–orbit coupling, which is left out, may narrow this gap. In our tests on 266 insulators with bismuth, pooled over methods from PBE and r²SCAN to hybrids and G₀W₀, it took 0.45 eV off the gap in the median, and up to 1.7. Here k is in the reciprocal axes of the conventional cell."]}, "run_times": {"this_calculation": ["VASP, rVV10 single point, 2 runs (12 atoms): 62 s (36 k-points, spin-polarised, light settings) and 2.1 min (128 k-points) on 16 vCPUs.", "The learned potential PET-OMat, finite-difference Hessian to precondition DFT's relaxation (12 atoms): 10 s on 4 vCPUs (AMD EPYC).", "VASP, rVV10 relaxation (12 atoms, 36 k-points, 4 steps): 2.8 min on 16 vCPUs (AMD EPYC).", "VASP, rVV10 single point with band energies (12 atoms, 60 k-points, bands at 156 k-points): 4.1 min on 16 vCPUs (AMD EPYC).", "Together these used 2.7 vCPU-hours."]}}